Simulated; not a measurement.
{"formula": "Na2Si2O5", "space_group": "P2_1/c", "property": "phonon spectrum", "method": {"name": "harmonic phonons by finite displacements in r²SCAN", "program": "The DFT code for the forces and phonopy 4.13 for the interpolation, with our own scripts for the force constants and sums", "known_error": "In our tests of r²SCAN on insulators without moments, the highest optical frequency at Γ, without any longitudinal shift, was typically 1.3% from the measured one (91 crystals) and the entropy at 298 K 1.2% (62), with nine in ten within about 6 and 4%, but one soft polar mode was 30% too low."}, "notes": ["The force constants are from frozen waves at 8 distinct wavevectors, on a superlattice that is at least 9 Å across.", "The LO–TO splitting is from Born charges and ε∞ found by perturbation theory with r²SCAN.", "The optical frequencies at Γ are without the shift of the longitudinal modes.", "On a superlattice under 10 Å across the displacements may be off by 5% or more, since it has few of the long waves on which they rest.", "The sums over the modes are given whether or not the crystal survives to each temperature, and leave out anharmonicity and thermal expansion.", "An instability between the calculated wavevectors could be missed, as could a weak one to a uniform strain.", "The Debye temperature is that of a Debye spectrum with the same mean frequency, and can lie far from the usual one, which rests on the sound waves.", "The dispersion's lines are in the reciprocal axes of the conventional cell, and run from Γ up to the wave that doubles the primitive cell. A point with * is interpolated, which is least sure for the lowest branches, and can make a real mode imaginary. At ζ = 0 the longitudinal modes have their shift for that direction. On a superlattice under 10 Å across, a low mode with * can be off by half or more, as one was in our test of HfVGe. Only the lowest and the highest modes are listed, and … stands for the rest.", "Wavevectors q are in the reciprocal axes of the conventional cell.", "The remaining notes are on the crystal's structure and ground state.", "The gap in r²SCAN is typically 20 to 30% too narrow, by our tests."], "values": {"has_imaginary_modes": false, "highest_frequency_cm-1": 1172, "optical_frequencies_at_gamma_cm-1": [57, 68, 102, 107, 111, 116, 120, 127, 128, 129, 134, 140, 142, 155, 167, 172, 174, 175, 175, 184, 185, 192, 194, 197, 201, 201, 208, 216, 216, 221, 222, 223, 225, 229, 233, 236, 243, 246, 251, 270, 270, 270, 279, 283, 284, 288, 303, 324, 324, 334, 336, 336, 341, 359, 377, 383, 389, 396, 397, 400, 401, 453, 456, 462, 463, 485, 486, 486, 486, 507, 512, 543, 545, 546, 548, 604, 605, 702, 705, 756, 758, 760, 760, 768, 774, 965, 966, 970, 970, 975, 983, 983, 987, 1022, 1023, 1023, 1037, 1054, 1055, 1068, 1068, 1084, 1087, 1095, 1162], "highest_longitudinal_frequency_at_gamma_cm-1": 1172, "frequencies_at_zone_boundary_cm-1": {"q = (0, 0, 1/2)": [41, 41, 46, 46, 75, 75, 110, 110, 115, 115, 122, 122, 128, 128, 149, 149, 157, 157, 172, 172, 182, 182, 185, 185, 187, 187, 202, 202, 207, 207, 210, 210, 217, 217, 225, 225, 236, 236, 245, 245, 257, 257, 272, 272, 284, 284, 284, 284, 295, 295, 326, 326, 332, 332, 341, 341, 372, 372, 386, 386, 397, 397, 401, 401, 456, 456, 462, 462, 485, 485, 486, 486, 509, 509, 544, 544, 549, 549, 604, 604, 708, 708, 758, 758, 759, 759, 774, 774, 966, 966, 970, 970, 983, 983, 987, 987, 1021, 1021, 1032, 1032, 1054, 1054, 1076, 1076, 1081, 1081, 1167, 1167], "q = (1/2, 0, 0)": [57, 62, 67, 70, 76, 99, 100, 100, 127, 134, 136, 137, 139, 148, 148, 155, 161, 166, 169, 179, 179, 181, 181, 184, 187, 188, 196, 197, 198, 202, 203, 205, 214, 218, 219, 221, 225, 226, 234, 235, 247, 251, 252, 256, 271, 275, 283, 284, 286, 299, 303, 319, 348, 352, 360, 360, 364, 365, 366, 373, 412, 413, 416, 416, 430, 445, 463, 472, 491, 493, 507, 509, 516, 522, 534, 536, 563, 572, 583, 584, 719, 722, 740, 744, 763, 765, 768, 774, 970, 970, 982, 982, 987, 996, 1003, 1006, 1009, 1013, 1032, 1053, 1063, 1064, 1066, 1082, 1084, 1103, 1119, 1132], "q = (1/2, 0, 1/2)": [60, 60, 81, 81, 85, 85, 95, 95, 130, 130, 139, 139, 141, 141, 154, 154, 163, 163, 172, 172, 174, 174, 183, 183, 192, 192, 194, 194, 201, 201, 206, 206, 218, 218, 218, 218, 227, 227, 239, 239, 248, 248, 252, 252, 278, 278, 280, 280, 291, 291, 313, 313, 349, 349, 359, 359, 364, 364, 369, 369, 412, 412, 416, 416, 437, 437, 468, 468, 492, 492, 508, 508, 518, 518, 536, 536, 566, 566, 584, 584, 721, 721, 741, 741, 764, 764, 772, 772, 970, 970, 982, 982, 992, 992, 1005, 1005, 1014, 1014, 1029, 1029, 1063, 1063, 1079, 1079, 1101, 1101, 1122, 1122], "q = (1/2, 1/2, 0)": [80, 80, 87, 87, 104, 104, 123, 123, 136, 136, 141, 141, 143, 143, 149, 149, 152, 152, 167, 167, 172, 172, 181, 181, 195, 195, 201, 201, 202, 202, 209, 209, 221, 221, 233, 233, 238, 238, 253, 253, 274, 274, 277, 277, 286, 286, 290, 290, 315, 315, 324, 324, 359, 359, 363, 363, 379, 379, 386, 386, 399, 399, 406, 406, 419, 419, 431, 431, 454, 454, 456, 456, 496, 496, 500, 500, 624, 624, 630, 630, 720, 720, 726, 726, 780, 780, 784, 784, 967, 967, 967, 967, 1020, 1020, 1032, 1032, 1041, 1041, 1050, 1050, 1059, 1059, 1064, 1064, 1077, 1077, 1088, 1088], "q = (1/2, 1/2, 1/2)": [83, 83, 84, 84, 111, 111, 115, 115, 132, 132, 138, 138, 147, 147, 149, 149, 158, 158, 164, 164, 178, 178, 178, 178, 195, 195, 195, 195, 206, 206, 207, 207, 231, 231, 232, 232, 241, 241, 243, 243, 273, 273, 280, 280, 285, 285, 287, 287, 320, 320, 321, 321, 360, 360, 362, 362, 381, 381, 383, 383, 403, 403, 404, 404, 423, 423, 426, 426, 454, 454, 457, 457, 497, 497, 499, 499, 626, 626, 627, 627, 723, 723, 723, 723, 781, 781, 783, 783, 967, 967, 967, 967, 1022, 1022, 1029, 1029, 1043, 1043, 1048, 1048, 1061, 1061, 1062, 1062, 1080, 1080, 1085, 1085], "q = (0, 1/2, 0)": [102, 102, 107, 107, 119, 119, 121, 121, 129, 129, 141, 141, 148, 148, 158, 158, 162, 162, 170, 170, 174, 174, 180, 180, 184, 184, 195, 195, 201, 201, 217, 217, 220, 220, 223, 223, 238, 238, 243, 243, 255, 255, 265, 265, 290, 290, 295, 295, 312, 312, 316, 316, 369, 369, 373, 373, 382, 382, 385, 385, 398, 398, 403, 403, 437, 437, 442, 442, 454, 454, 461, 461, 486, 486, 486, 486, 627, 627, 634, 634, 707, 707, 708, 708, 794, 794, 796, 796, 966, 966, 967, 967, 1018, 1018, 1031, 1031, 1042, 1042, 1046, 1046, 1060, 1060, 1068, 1068, 1077, 1077, 1085, 1085], "q = (0, 1/2, 1/2)": [104, 104, 109, 109, 118, 118, 120, 120, 132, 132, 137, 137, 147, 147, 159, 159, 160, 160, 164, 164, 174, 174, 182, 182, 189, 189, 200, 200, 200, 200, 218, 218, 218, 218, 225, 225, 236, 236, 236, 236, 260, 260, 262, 262, 293, 293, 293, 293, 312, 312, 314, 314, 370, 370, 371, 371, 382, 382, 388, 388, 397, 397, 402, 402, 439, 439, 442, 442, 455, 455, 460, 460, 486, 486, 486, 486, 629, 629, 631, 631, 707, 707, 708, 708, 795, 795, 795, 795, 966, 966, 967, 967, 1019, 1019, 1029, 1029, 1043, 1043, 1047, 1047, 1061, 1061, 1064, 1064, 1077, 1077, 1087, 1087]}, "dispersion_cm-1": {"(ζ, 0, 0)": {"ζ = 0": [0, 0, 0, 57, 68, 102, 107, 111, 116, 120, 127, 128, 130, 134, 140, 142, 155, "…", 1081, 1084, 1087, 1121, 1162], "ζ = 1/4*": [33, 41, 73, 77, 82, 83, 89, 106, 118, 124, 130, 133, 134, 143, 145, "…", 1083, 1084, 1092, 1120, 1149], "ζ = 1/2": [57, 62, 67, 70, 76, 99, 100, 100, 127, 134, 136, 137, 139, 148, 148, "…", 1082, 1084, 1103, 1119, 1132]}, "(0, ζ, 0)": {"ζ = 0": [0, 0, 0, 57, 68, 102, 107, 111, 116, 120, 127, 128, 129, 134, 140, 142, 155, "…", 1084, 1087, 1095, 1097, 1162], "ζ = 1/4*": [55, 71, 88, 90, 99, 100, 113, 120, 124, 130, 132, 143, 144, 146, 148, "…", 1073, 1081, 1088, 1089, 1127], "ζ = 1/2": [102, 102, 107, 107, 119, 119, 121, 121, 129, 129, 141, 141, 148, 148, 158, 158, 162, 162, 170, 170, 174, 174, 180, 180, 184, 184, 195, 195, 201, 201, "…", 1046, 1046, 1060, 1060, 1068, 1068, 1077, 1077, 1085, 1085]}, "(0, 0, ζ)": {"ζ = 0": [0, 0, 0, 57, 68, 102, 107, 111, 116, 120, 127, 128, 129, 134, 140, 142, 155, "…", 1071, 1084, 1087, 1162, 1172], "ζ = 1/4*": [23, 24, 40, 53, 62, 99, 104, 113, 116, 117, 120, 128, 129, 132, 144, "…", 1075, 1081, 1085, 1164, 1171], "ζ = 1/2": [41, 41, 46, 46, 75, 75, 110, 110, 115, 115, 122, 122, 129, 129, 149, 149, 157, 157, 172, 172, 182, 182, 185, 185, 187, 187, 202, 202, 207, 207, "…", 1032, 1032, 1054, 1054, 1076, 1076, 1081, 1081, 1167, 1167]}}, "density_of_states": {"bin_width_cm-1": 100, "percent_of_modes": [4, 21, 19, 11, 11, 4, 3, 6, 0, 5, 13, 1]}, "mean_frequency_cm-1": 458, "mean_frequency_by_element_cm-1": {"Na": 195, "Si": 596, "O": 509}, "debye_temperature_of_the_mean_frequency_K": 879, "widest_gap_cm-1": 160, "branch_groups": [{"branches": 80, "range_cm-1": [0, 656], "kinetic_energy_percent": {"O": 54, "Na": 30, "Si": 16}}, {"branches": 8, "range_cm-1": [664, 804], "kinetic_energy_percent": {"Si": 65, "O": 35}}, {"branches": 20, "range_cm-1": [964, 1172], "kinetic_energy_percent": {"O": 71, "Si": 29}}], "zero_point_energy_meV_per_atom": 85.2, "vibrational_free_energy_meV_per_atom": {"50 K": 85, "100 K": 84, "200 K": 76, "298 K": 61, "600 K": -16, "1000 K": -170}, "vibrational_entropy_J_per_K_mol_atoms": {"50 K": 0.9, "100 K": 4.0, "200 K": 11.1, "298 K": 17.2, "600 K": 31.0, "1000 K": 42.7}, "isochoric_heat_capacity_J_per_K_mol_atoms": {"50 K": 2.3, "100 K": 7.2, "200 K": 13.4, "298 K": 17.0, "600 K": 21.9, "1000 K": 23.7}, "isochoric_specific_heat_at_298_K_J_per_g_K": 0.839, "mean_on_site_force_constant_N_per_m": {"Na": 57, "Si": 768, "O": 345}, "rms_displacement_along_one_axis_at_298_K_Å": {"Na": 0.112, "Si": 0.076, "O": 0.099}, "rms_displacement_along_one_axis_at_0_K_Å": {"Na": 0.065, "Si": 0.043, "O": 0.059}, "rms_displacement_by_axis_at_298_K_Å": {"Na": {"a": 0.11, "b": 0.113, "c": 0.113}, "Si": {"a": 0.074, "b": 0.073, "c": 0.081}, "O": {"a": 0.097, "b": 0.099, "c": 0.098}}}, "measured": ["Measured on Na2Si2O5 (phase not stated): heat capacity 157 J/(mol K) (298 K).", "Measured on Na2Si2O5 (phase not stated): heat capacity 156.5 J/(mol K), or 17.39 J/(K·mol of atoms) (298 K).", "Measured: standard entropy 164.4 J/(mol K) (monoclinic, 298 K).", "Measured: standard entropy 39.21 cal/(mol K) (β, 298 K, form stable up to 951 K).", "Measured: standard entropy 39.21 cal/(mol K), or 18.23 J/(K·mol of atoms) (β, 298 K, form stable up to 951 K)."], "structure": {"cell": {"a": 8.109, "b": 4.835, "c": 12.255, "beta": 104.01}, "sites": [["Na", "4e", 0.1204, 0.2467, 0.0565], ["Na", "4e", 0.363, 0.7246, 0.5275], ["Si", "4e", 0.0975, 0.7031, 0.2232], ["Si", "4e", 0.4728, 0.6817, 0.8183], ["O", "4e", 0.0485, 0.1252, 0.7326], ["O", "4e", 0.1103, 0.7323, 0.5986], ["O", "4e", 0.2743, 0.7457, 0.8202], ["O", "4e", 0.4055, 0.244, 0.5629], ["O", "4e", 0.4837, 0.1469, 0.2865]], "relaxed_in": "r²SCAN", "starting_structure": "a measured one from the Crystallography Open Database"}, "ground_state": {"method": "r²SCAN", "program": "dft", "energy_above_hull_meV_per_atom": 0, "magnetic_order": "none"}, "notes_on_the_results": {"notes": ["The zone's boundary is listed only where a wave doubles the cell. The softest mode there has 46% of its kinetic energy on O, 33% on Si and 21% on Na, and moves the atoms mostly along a. O moves furthest."]}, "run_times": {"this_property": ["r²SCAN single point, 247 runs: from 7 s (36 atoms, 32 k-points) to 55 s (72 atoms, 16 k-points) on 16 vCPUs, summing to 77 min.", "r²SCAN DFPT permittivity and Born charges with their ground state (36 atoms, 24 k-points, further k-points of its own for the field's response): 23 s on 16 vCPUs (AMD EPYC).", "phonopy, phonon spectrum and thermal properties from given force constants (36 atoms): 9 s on 4 vCPUs (AMD EPYC).", "phonopy, phonon density of states from given force constants (36 atoms): 3 s on 4 vCPUs (AMD EPYC).", "phonopy, phonon dispersion from given force constants (36 atoms): 3 s on 4 vCPUs (AMD EPYC).", "Together these used 21 vCPU-hours."]}}